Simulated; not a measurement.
{"formula": "Cr4(P4O13)(PO4)(P2O7)", "space_group": "P-1", "property": "Bader charges", "method": {"name": "r²SCAN+U (U = 1 eV on Cr), with Bader's analysis of the density", "program": "our DFT code", "known_error": "In our tests on over 100 crystals, our DFT code's and VASP's mean charges of an element differed by 0.01 e in the median, and by about 0.3 e at most, in perchlorates, where our DFT code's match a calculation with all the electrons."}, "notes": ["Sites are numbered by element in the order of the structure's list, and are given only where an element's atoms differ by 0.05 e or more.", "A Bader charge is not an oxidation state: in a salt it's usually smaller, and in an alloy it also counts how the atoms share the space.", "Our own script averages the atoms' charges, and gives any maximum of the density on a bond between two like atoms of a non-metal or metalloid to those atoms.", "Electrons between the atoms, as in an electride, count as an atom's unless the density has a maximum there.", "The remaining notes are on the crystal's structure and ground state.", "r²SCAN+U can choose the wrong magnetic order, or give one to a crystal that really has none."], "caution": "The crystal's structure or ground state is in some doubt; see the notes after the results.", "values": {"mean_charges_e": {"Cr": 2.06, "P": 3.9, "O": -1.48}, "charges_of_unlike_sites_e": {"O1": -1.49, "O2": -1.47, "O3": -1.42, "O4": -1.45, "O5": -1.46, "O6": -1.39, "O7": -1.48, "O8": -1.49, "O9": -1.37, "O10": -1.5, "O11": -1.59, "O12": -1.6, "O13": -1.47, "O14": -1.46, "O15": -1.59, "O16": -1.48, "O17": -1.46, "O18": -1.59, "O19": -1.46, "O20": -1.46, "O21": -1.44, "O22": -1.47, "O23": -1.5, "O24": -1.47}, "mean_basin_volumes_Å3": {"Cr": 7.5, "P": 2.8, "O": 14.8}}, "structure": {"cell": {"a": 9.982, "b": 10.107, "c": 10.54, "alpha": 108.56, "beta": 111.5, "gamma": 104.89}, "sites": [["Cr", "2i", -0.001, 0.3937, 0.2414], ["Cr", "2i", 0.0115, 0.165, 0.3873], ["Cr", "2i", 0.4866, 0.3311, 0.9146], ["Cr", "2i", 0.498, 0.1109, 0.4233], ["P", "2i", 0.2331, 0.6781, 0.6141], ["P", "2i", 0.2397, 0.4668, 0.7429], ["P", "2i", 0.2496, 0.0422, 0.5526], ["P", "2i", 0.2507, 0.108, 0.9756], ["P", "2i", 0.2695, 0.2751, 0.2703], ["P", "2i", 0.3024, 0.5601, 0.2408], ["P", "2i", 0.3106, 0.8742, 0.0649], ["O", "2i", 0.1101, 0.0001, 0.822], ["O", "2i", 0.1194, 0.7173, 0.6746], ["O", "2i", 0.1231, 0.4815, 0.1654], ["O", "2i", 0.1311, 0.5021, 0.8031], ["O", "2i", 0.1338, 0.7802, 0.958], ["O", "2i", 0.1302, 0.9056, 0.5454], ["O", "2i", 0.1331, 0.2796, 0.3036], ["O", "2i", 0.1397, 0.5619, 0.4486], ["O", "2i", 0.1493, 0.0705, 0.4229], ["O", "2i", 0.1608, 0.3252, 0.5936], ["O", "2i", 0.1848, 0.1558, 0.0939], ["O", "2i", 0.3189, 0.6067, 0.7145], ["O", "2i", 0.3386, 0.1776, 0.7099], ["O", "2i", 0.349, 0.9341, 0.2305], ["O", "2i", 0.3553, 0.0255, 0.0357], ["O", "2i", 0.3516, 0.2571, 0.9936], ["O", "2i", 0.3555, 0.5733, 0.1284], ["O", "2i", 0.3632, 0.4395, 0.2938], ["O", "2i", 0.3665, 0.8225, 0.6556], ["O", "2i", 0.3751, 0.7099, 0.3818], ["O", "2i", 0.3721, 0.0004, 0.5077], ["O", "2i", 0.3844, 0.4756, 0.8729], ["O", "2i", 0.3819, 0.2329, 0.3678], ["O", "2i", 0.413, 0.7982, 0.0296]], "relaxed_in": "r²SCAN+U (U = 1 eV on Cr)", "starting_structure": "a calculated one from the Materials Project"}, "ground_state": {"method": "r²SCAN+U", "program": "our DFT code", "energy_above_hull_meV_per_atom": 13, "magnetic_order": "ferromagnetic", "kind_of_order_is_decided_in_this_method": false}, "notes_on_the_results": {"notes": ["The basins leave out 5% of the cell, where the density is under 0.001 electrons per bohr³.", "The remaining notes are on the crystal's structure and ground state.", "The magnetic order is undecided, since the lowest states are too close to rank with confidence.", "The ground state's Fermi level lies about 0.1 eV below a gap of about 2.4 eV, with 2 holes between them for every 70 atoms. A functional without exact exchange, or a high symmetry, can spread out a carrier that the real crystal traps.", "The crystal comes out as a metal with its U, which suits insulators: a U favours moments, and an order of charges or orbitals that would open a gap can be missed."]}, "run_times": {"this_property": ["Our DFT code, r²SCAN+U single point with Bader charges (70 atoms, 5×5×5 k-mesh, spin-polarised): 8.9 min on 32 vCPUs (Intel Xeon)."]}}